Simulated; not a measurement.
{"formula": "Nb3AlC2", "space_group": "P6_3/mmc", "property": "Bader charges", "method": {"name": "r²SCAN, with Bader's analysis of the density", "program": "our DFT code", "known_error": "In our tests on over 100 crystals, our DFT code's and VASP's mean charges of an element differed by 0.01 e in the median, and by about 0.3 e at most, in perchlorates, where our DFT code's match a calculation with all the electrons."}, "notes": ["Sites are numbered by element in the order of the structure's list, and are given only where an element's atoms differ by 0.05 e or more.", "A Bader charge is not an oxidation state: in a salt it's usually smaller, and in an alloy it also counts how the atoms share the space.", "Our own script averages the atoms' charges, and gives any maximum of the density on a bond between two like atoms of a non-metal or metalloid to those atoms.", "Electrons between the atoms, as in an electride, count as an atom's unless the density has a maximum there."], "structure": {"cell": {"a": 3.113, "c": 19.222}, "sites": [["Nb", "2a", 0, 0, 0], ["Nb", "4f", "1/3", "2/3", 0.1335], ["Al", "2b", 0, 0, 0.25], ["C", "4f", "1/3", "2/3", 0.5688]], "relaxed_in": "r²SCAN", "starting_structure": "a calculated one from the Materials Project"}, "values": {"mean_charges_e": {"Nb": 1.29, "Al": -0.23, "C": -1.82}, "charges_of_unlike_sites_e": {"Nb1": 1.83, "Nb2": 1.03}, "mean_basin_volumes_Å3": {"Nb": 13.5, "Al": 17.9, "C": 11.2}}, "ground_state": {"method": "r²SCAN", "program": "our DFT code", "energy_above_hull_meV_per_atom": 0, "magnetic_order": "none"}, "run_times": {"this_property": ["Our DFT code, r²SCAN single point with Bader charges (12 atoms, 768 k-points): 23 s on 4 vCPUs (AMD EPYC)."]}}